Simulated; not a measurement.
{"formula": "Ba2ZnO3", "space_group": "C2/c", "property": "point defect", "of": {"defect": "F on O's site", "site": ["O", "8f", 0.1818, 0.3297, 0.8669]}, "method": {"name": "r²SCAN supercell at one k-point, searched from several starting structures in PBEsol, relaxed in VASP, given its energies by single points in our DFT code, corrected for its size, and set against HSE06's band edges", "program": "VASP 6.6.1 for the supercells' structures, with our DFT code for their energies, our DFT code for the band edges and the permittivity, and pydefect 0.10.1 for the correction", "known_error": "Twenty donors' levels were 0.15 eV from measured ones on average, but the seven deeper than 0.1 eV were 0.4 off and the worst 1.4; formation energies were 0.5 eV off for Schottky and Frenkel pairs, nearly all in halides, and a like calculation of neutral oxygen vacancies was 0.8 eV off. All those tests but the oxygen vacancies' had VASP's energies for the supercells, and not our DFT code's. The cells weren't relaxed again in our DFT code, which would usually change the energies only slightly."}, "notes": ["The remaining notes are on the crystal's structure and ground state.", "The gap in r²SCAN is typically 20 to 30% too narrow, by our tests."], "caution": "Some of these results are doubtful; see the notes after them.", "structure": {"cell": {"a": 5.849, "b": 11.374, "c": 12.585, "beta": 93.29}, "sites": [["Ba", "8f", 0.2336, 0.2051, 0.3474], ["Ba", "8f", 0.2409, 0.1037, 0.925], ["Zn", "8f", 0.2294, 0.4983, 0.8362], ["O", "4e", 0, 0.003, 0.25], ["O", "4e", 0, 0.4063, 0.25], ["O", "8f", 0.1818, 0.3297, 0.8669], ["O", "8f", 0.2271, 0.0985, 0.5352]], "relaxed_in": "r²SCAN", "starting_structure": "a measured one from the Crystallography Open Database"}, "values": {"host_band_gap_eV": 4.41, "stable_charges": null, "transition_levels": [{"charges": "+1/0", "above_valence_band_eV": null, "below_conduction_band_eV": null}, {"charges": "0/-1", "above_valence_band_eV": null, "below_conduction_band_eV": null}], "formation_energy_with_fermi_level_at_valence_band_top_eV": {"+1": -1.95, "0": null, "-1": 5.37}, "formation_energy_with_fermi_level_in_mid_gap_eV": 0.26, "growth_for_these_energies": {"favours_the_defect": "most", "chemical_potentials_from_elements_at_0_K_eV": {"F": -5.32, "O": -3.62}, "in_equilibrium_with": ["solid BaO from the Materials Project", "solid BaF₂ from the Materials Project", "solid BaZn₁₃ from the Materials Project"]}, "unpaired_electrons": {"+1": 0, "0": 1, "-1": 0}}, "ground_state": {"method": "r²SCAN", "program": "our DFT code", "energy_above_hull_meV_per_atom": 0, "magnetic_order": "none"}, "notes_on_the_results": {"notes": ["Charges from +1 to −1 were calculated, in a supercell of 72 atoms whose images lie 10.5 Å apart. There, at one mean-value k-point, away from Γ, VASP relaxed ten defect structures with PBEsol, and then, with r²SCAN, the best at each charge that the defect held. A relaxation stops, often at its first step in the second functional, once it is predicted to gain under 4 meV more in the first or 8 meV in the second, and that gain is counted. One that runs out of steps may have up to 50 meV left. The size correction (after Kumagai and Oba) uses a static permittivity of 17 to 22 by axis. Of three sites it is on the one that is lowest at a charge of +1, by 0.15 and 0.21 eV in PBEsol. Its other charges were started only there, and on another site its levels may differ. Of the four sites that O has, only three were calculated.", "Aligned by the mean electrostatic potential, HSE06's valence-band top lies 0.81 eV below r²SCAN's, and its conduction-band bottom 0.21 eV above r²SCAN's, whose gap is 3.39 eV with the supercell's settings. Unless it is said below, a deep level stays put while those edges move, so its depth changes by that edge's shift.", "The formation energies and levels are from single points in our DFT code with r²SCAN, at the same k-point, on the structures that VASP relaxed: the perfect cell's and the defect's at charges of +1, 0 and −1, and also as the trapped electron distorts it. The elements' energies are our DFT code's too, as the chemical potentials are. The structures, the spins, the orbitals that decide which states count and the relaxation that follows a capture are VASP's. So are r²SCAN's own gap and band edges above.", "The charges' crossing (+1/−1) lies 3.66 eV above the valence-band top.", "At a charge of +1, it has 1 Zn at 2.21 Å and 4 Ba at 2.76 to 2.88 Å, where O had 1 Zn at 1.98 Å and 4 Ba at 2.65 to 2.80 Å. At a charge of −1, it has 4 Ba at 2.50 to 2.86 Å and 1 Zn at 2.66 Å, where O had 1 Zn at 1.98 Å and 4 Ba at 2.65 to 2.80 Å (of which 1 Ba is now 3.12 Å away), and lies 0.5 Å off the site, and one O atom has moved 0.9 Å away from the defect's site. At a charge of 0 the defect has the localised electron. 32% of its orbital is on one Zn, with 23% in all on two O, 7% on one Ba and 6% on one F nearby. The Zn's 3 bonds to O, of 1.88 to 1.92 Å, lengthen by 0.09 Å, and its bond to F, of 2.21 Å, lengthens by 0.32 Å. The Zn moves 0.35 Å relative to those neighbours.", "The following capture's numbers are only for information, and aren't settled, since the energy of one of its two charges isn't. At a charge of 0 the defect can capture a hole from the valence-band top, which frees 3.43 eV. The atoms then move, by 5.8 amu^½ Å in mass-weighted distance, and give 1.49 eV to phonons, so the emission peaks at 1.94 eV. Of that relaxation, 0.34 eV is the correction for the cell's size, mostly for the ions' polarisation beyond it. The motion and its forces are only those within the cell. By the forces that set off that motion, the phonons' mean energy is 39 meV, and so the Huang–Rhys factor is 38. That makes the band 0.57 eV wide at half its height in the cold, and 0.71 eV at 300 K. The two states' parabolas cross 0.63 eV up, which is the classical barrier to capture without light. Any error in HSE06's gap passes into these energies.", "At a charge of 0 the electron is loosely trapped. In our tests such ones came out up to 1.1 eV deeper than in HSE06, so that charge's energy and levels aren't settled.", "These numbers aren't settled, and are only for information. The charges that came out stable are +1, 0 and −1. With the Fermi level at the valence-band top, the formation energy came out at 1.48 eV at a charge of 0. A localised carrier's energy is from an orbital of the distorted cell without it, and moves with its band edge from r²SCAN to HSE06. Counted from the valence-band top, the runs put the level (+1/0) at 3.43 eV and the level (0/−1) at 3.89 eV.", "F₂ and O₂ are taken as no richer than at 1000 K and 1 bar, and all else is at 0 K. With the Fermi level less than 1.95 eV above the valence-band top its energy is below zero, so it would form until it had pushed the Fermi level back.", "Only the nearest neighbours are listed, so longer bonds may be left out. HSE06 often makes so wide a gap too narrow, by a few tenths of an eV or, in the widest, by over 2 eV, so levels may lie further from one edge or both than is given, and one just inside the true gap may be missed. The edges' error also passes into the formation energies of charged states, and of those with a shallow or localised carrier."]}, "run_times": {"this_property": ["Our DFT code, r²SCAN single point, 6 runs: from 13 s (24 atoms, 24 k-points) to 2.4 min (72 atoms, 1 k-point, spin-polarised) on 4 vCPUs, summing to 6.0 min.", "Our DFT code, HSE06 single point with band energies (24 atoms, 20 k-points, bands at 1 k-point): 2.6 min on 16 vCPUs (AMD EPYC).", "Our DFT code, r²SCAN single point with band energies (24 atoms, 50 k-points, bands at 4 k-points): 10 s on 16 vCPUs (AMD EPYC).", "Our DFT code, r²SCAN single point with band energies (24 atoms, 50 k-points, bands at 13 k-points): 74 s on 4 vCPUs (Intel Xeon).", "Our DFT code, r²SCAN DFPT Γ-point phonons, permittivity and Born charges with their ground state (24 atoms, 24 k-points, further k-points of its own for the field's response): 72 s on 16 vCPUs (AMD EPYC).", "pydefect, finite-size charge corrections, 14 runs: 2 to 4 s each on 4 vCPUs (AMD EPYC), summing to 35 s.", "Its runs, timed or not, include those on the perfect crystal, and any on an element, but not those behind its hull of competing phases."]}}